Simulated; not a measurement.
{"formula": "CeIrGe3", "space_group": "I4mm", "property": "a calculation that gave no result", "of": {"calculation": "magnetocrystalline anisotropy", "settings": {"functional": "r2SCAN", "self-consistent": false}}, "method": {"name": "magnetocrystalline anisotropy, for the crystal as relaxed in r²SCAN", "program": "dft"}, "notes": ["The remaining notes are on the crystal's structure and ground state.", "r²SCAN leaves the 4f electron of trivalent Ce at the Fermi level, which can make an insulator a metal. A partly filled 4f shell has several states in r²SCAN, and a calculation can end in one that is up to 0.1 eV per atom above the lowest.", "r²SCAN can give a metal moments that are too large, or that the real one lacks, and can choose the wrong order."], "structure": {"cell": {"a": 4.419, "c": 10.062}, "sites": [["Ce", "2a", 0, 0, 0], ["Ir", "2a", 0, 0, 0.3387], ["Ge", "2a", 0, 0, 0.5767], ["Ge", "4b", 0, 0.5, 0.2346]], "relaxed_in": "r²SCAN", "starting_structure": "a calculated one from the Materials Project"}, "ground_state": {"method": "r²SCAN", "program": "dft", "energy_above_hull_meV_per_atom": 0, "magnetic_order": "antiferromagnetic"}, "notes_on_the_results": {"notes": ["The anisotropy is not settled, since the spins' response to spin–orbit coupling could not be solved."]}, "run_times": {"this_calculation": ["r²SCAN single point with force-theorem magnetic anisotropy, stopped by an error (10 atoms, 240 k-points, spin-polarised): 2.2 min on 16 vCPUs (AMD EPYC)."]}}